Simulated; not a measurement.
{"formula": "La4SnSe2S", "space_group": "Imma", "property": "relaxed structure and formation energy", "method": {"name": "r²SCAN+rVV10", "program": "dft"}, "notes": ["A learned potential took the relaxation's first steps, and DFT finished it. No distortion of lower symmetry was looked for, except any that an order of spins or orbitals brings, so the crystal may be unstable against one.", "The values with spin–orbit coupling rest on a further run, with no atom moved. All the others leave it out.", "The hull is built from a list of measured and predicted phases of these elements, in the same method. Most of those were relaxed by a learned potential and then loosely by DFT, which in a few left the potential's cell as it was.", "The states at the Fermi level are averaged over about 0.1 eV.", "A label such as La1 counts that element's sites, in the structure's order.", "The formation energy is relative to double hcp La, grey Sn, trigonal Se and orthorhombic S₈.", "Our list of phases has no other structure of this formula, so none was compared."], "structure": {"cell": {"a": 8.683, "b": 8.765, "c": 12.347}, "sites": [["La", "8h", 0, 0.0084, 0.7476], ["La", "8i", 0.2435, 0.25, 0.5039], ["Sn", "4a", 0, 0, 0], ["Se", "4b", 0, 0, 0.5], ["Se", "4c", 0.25, 0.25, 0.25], ["S", "4d", 0.25, 0.25, 0.75]], "relaxed_in": "r²SCAN+rVV10", "before_relaxation": {"source": "a calculated one from the Alexandria database", "space_group": "Imma", "cell": {"a": 8.708, "b": 8.801, "c": 12.383}, "sites": [["La", "8h", 0, 0.0086, 0.7471], ["La", "8i", 0.2426, 0.25, 0.5042], ["Sn", "4a", 0, 0, 0], ["Se", "4b", 0, 0, 0.5], ["Se", "4c", 0.25, 0.25, 0.25], ["S", "4d", 0.25, 0.25, 0.75]]}}, "values": {"formation_energy_eV_per_atom": -1.968, "energy_above_hull_meV_per_atom": 32, "cohesive_energy_eV_per_atom": 5.58, "band_gap_eV": 0.0, "states_at_fermi_level_per_eV_per_atom": 0.4, "unenhanced_sommerfeld_coefficient_mJ_per_K2_per_mol_of_atoms": 0.95, "density_g_per_cm3": 6.11, "volume_Å3_per_atom": 29.37, "magnetic_order": "none", "formation_energy_with_spin_orbit_eV_per_atom": -1.97, "band_gap_with_spin_orbit_eV": 0.0, "states_at_fermi_level_with_spin_orbit_per_eV_per_atom": 0.4, "dimensions_of_bonding": 3, "is_polar": false, "nearest_neighbours_Å": {"La–S": 3.03, "La–Se": 3.05, "La–Sn": 3.12}, "neighbours": {"La1": "2 S at 3.03 Å, 3 Se (1 at 3.06 and 2 at 3.14 Å) and 1 Sn at 3.12 Å", "La2": "1 S at 3.04 Å, 3 Se (2 at 3.05 and 1 at 3.14 Å) and 2 Sn at 3.12 Å [LaSSe₃, with angles of 90, 92 and 178°]", "Sn": "6 La at 3.12 Å [octahedron]", "Se1": "6 La (4 at 3.05 and 2 at 3.06 Å)", "Se2": "6 La at 3.14 Å", "S": "6 La (4 at 3.03 and 2 at 3.04 Å)"}, "lowest_mixture_of_other_formulas": [{"formula": "La4SnSe3", "space_group": "I4/mmm", "share_of_atoms": 0.667, "formation_energy_eV_per_atom": -1.958, "structure_is_from": "Alexandria"}, {"formula": "LaS", "space_group": "Fm-3m", "share_of_atoms": 0.25, "formation_energy_eV_per_atom": -2.466, "structure_is_from": "the Materials Project"}, {"formula": "LaSn", "space_group": "Cmcm", "share_of_atoms": 0.083, "formation_energy_eV_per_atom": -0.943, "structure_is_from": "the Materials Project"}], "energy_above_that_mixture_meV_per_atom": 32}, "notes_on_the_results": {"notes": ["Through its 3 Se and 2 S, La1 shares edges with 8 La, and corners with 9 La (La–S/Se–La 91 to 180°). Through its 3 Se and 1 S, La2 shares edges with 5 La, and corners with 10 La (La–S/Se–La 91 to 180°). That count leaves out Sn.", "No lower state came from starting with parallel spins."], "on_the_method": {"known_error": "On compounds with a large volume per atom in our tests, it missed measured formation enthalpies by 0.06 eV per atom and volumes by 1.7% on average. Its competing phases and elements may have used any of our builds. Put on one zero, their energies agreed within 0.13 meV per atom in nine of ten, but about one magnetic run in fifty ended in another state."}}, "run_times": {"relaxation_and_ground_state": ["The learned potential PET-MAD, first guess at the structure, which DFT may not use (16 atoms): 24 s on 4 vCPUs (Intel Xeon).", "r²SCAN+rVV10 single point, 2 runs (16 atoms): 15 s (72 k-points, light settings) and 32 s (3×3×3 k-mesh, spin-polarised) on 4 vCPUs (Intel Xeon).", "r²SCAN+rVV10 single point, 3 runs (16 atoms): from 18 s (72 k-points, spin-polarised, light settings) to 23 s (192 k-points) on 16 vCPUs (Intel Xeon), summing to 62 s.", "r²SCAN+rVV10 relaxation (16 atoms, 72 k-points, 5 steps): 18 s on 16 vCPUs (Intel Xeon).", "r²SCAN+rVV10 single point with band energies (16 atoms, 5×5×5 k-mesh, bands at 95 k-points): 35 s on 16 vCPUs (Intel Xeon).", "r²SCAN+rVV10 single point with density of states (16 atoms, 48 k-points, 384-point k-mesh for the density of states): 18 s on 16 vCPUs (Intel Xeon).", "r²SCAN+rVV10+SOC single point with density of states (16 atoms, 48 k-points, 384-point k-mesh for the density of states): 54 s on 16 vCPUs (AMD EPYC).", "Together these used 55 vCPU-minutes."]}}